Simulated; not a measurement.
{"formula": "InCrF4", "space_group": "C2/m", "property": "orbital make-up of the electronic states", "method": {"name": "r²SCAN+U+rVV10 (U = 1 eV on Cr), with Löwdin's projections of the states", "program": "our DFT code", "known_error": "In our tests on eleven compounds of Cr to Ni, VASP's U, which acts on other orbitals than our DFT code's, gave the d states 1 to 9 points more of the valence edge, in one made the lowest empty state another band's, and moved the d states' centre up by up to 0.4 eV and the anion's p down by up to 0.6 in the five where those were compared, while another choice of orbitals often changes a share by 10 to 60% of itself."}, "notes": ["Our DFT code projects the states on free atoms' orbitals, made orthogonal by Löwdin's method, and our own script averages over energy, so counts and shares are approximate.", "A shell's centre is the mean energy of the middle 80% of its filled states, over all its element's atoms, and its marks are the means around their 10% and 90% points. Its count includes its share of the bonds, so a formally empty shell has one too.", "What a shell has below the lowest energy that is counted, as in the 2s bands of N, O and F, is left out, so its count can be short.", "Energies are from the valence-band top, and states are counted down to −12 eV, or −17 for In 5s. A shell may have gaps between its marks, so its centre is a mean and needn't be a level. Weight in a distant band can pull a mark far out, and the centre too.", "The U lowers the filled states of the shell that it acts on and raises the empty ones, so these figures depend on its size.", "The shares of the highest filled and the lowest empty state are means over any states that are degenerate with them. Those within 0.3 eV can differ, since a flatter band nearby can outweigh that state.", "The rest of the states lies in shells that aren't named, such as most elements' outer s, or in no orbital, as between the atoms. Most metals' empty p shells aren't projected on, so their neighbours' counts and shares take in part of that weight.", "These states are calculated without spin–orbit coupling, which would split In 5p.", "The remaining notes are on the crystal's structure and ground state.", "In our tests on five chlorides and bromides, the gap in r²SCAN with a U was up to 1.5 eV too narrow. We have tested no fluoride, whose gap may be several eV too narrow.", "r²SCAN+U+rVV10 can choose the wrong magnetic order, or give one to a crystal that really has none."], "caution": "The crystal's structure or ground state is in some doubt; see the notes after the results.", "values": {"filled_shells": {"In 5s": {"electrons_per_atom": 1.7, "centre_eV": -2.44, "lower_mark_eV": -7.0, "upper_mark_eV": -0.6}, "In 5p": {"electrons_per_atom": 0.6, "centre_eV": -4.08, "lower_mark_eV": -7.3, "upper_mark_eV": -1.2}, "Cr 3d": {"electrons_per_atom": 3.9, "centre_eV": -4.57, "lower_mark_eV": -7.8, "upper_mark_eV": -2.6}, "F 2p": {"electrons_per_atom": 5.6, "centre_eV": -6.2, "lower_mark_eV": -7.7, "upper_mark_eV": -4.6}}, "shares_within_0.3_eV_of_the_valence_band_top_percent": {"In 5s": 74, "F 2p": 15, "In 5p": 6, "Cr 3d": 3, "the rest": 1}, "shares_within_0.3_eV_of_the_conduction_band_bottom_percent": {"Cr 3d": 75, "F 2p": 16, "In 5p": 1, "the rest": 8}, "shares_of_the_highest_filled_state_percent": {"In 5s": 74, "F 2p": 17, "In 5p": 4, "Cr 3d": 4, "the rest": 1}, "shares_of_the_lowest_empty_state_percent": {"Cr 3d": 77, "F 2p": 13, "the rest": 10}, "other_spins_edge_below_the_valence_band_top_eV": 0.14, "other_spins_edge_above_the_conduction_band_bottom_eV": 0.63, "top_and_bottom_have_opposite_spins": false}, "structure": {"cell": {"a": 12.94, "b": 5.898, "c": 5.102, "beta": 99.91}, "sites": [["In", "4i", 0.2332, 0, 0.7016], ["Cr", "4g", 0, 0.2503, 0], ["F", "4i", 0.021, 0, 0.2473], ["F", "4i", 0.4753, 0, 0.7527], ["F", "8j", 0.1446, 0.2507, 0.9801]], "relaxed_in": "r²SCAN+U+rVV10 (U = 1 eV on Cr)", "starting_structure": "a calculated one from the Alexandria database"}, "ground_state": {"method": "r²SCAN+U+rVV10", "program": "our DFT code", "energy_above_hull_meV_per_atom": 49, "magnetic_order": "ferromagnetic", "kind_of_order_is_decided_in_this_method": false}, "notes_on_the_results": {"notes": ["The remaining notes are on the crystal's structure and ground state.", "The crystal's relaxation moved far from the starting structure.", "The crystal's relaxation began in space group P-1 with 12 atoms in the primitive cell, and ended within 0.03 Å of the higher symmetry of space group C2/m.", "Another structure of this formula, one from Alexandria in space group C2/c, lies 47 meV per atom below the crystal.", "The magnetic order is undecided, since the lowest states are too close to rank with confidence.", "The gap depends on the order: in r²SCAN+U+rVV10 and on the same k-points, another state, with opposed spins and no net moment, has a gap that is 0.18 eV wider."]}, "run_times": {"this_property": ["Our DFT code, r²SCAN+U+rVV10 single point with density of states (12 atoms, 100 k-points, 1,089-point k-mesh for the density of states, spin-polarised): 56 s on 16 vCPUs (AMD EPYC)."]}}